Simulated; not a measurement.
{"step": "SiClN(C(CH3)(NCH(CH3)2))(CH(CH3)2)* → SiN(C(CH3)(NCH(CH3)2))(CH(CH3)2)* + Cl*", "face": "CoSi₂(110)", "about": "Part of a network of reactions for the thermal atomic layer deposition of CoSi2 on itself. The slab was cut from the crystal at rev-vdW-DF2's lattice (a = 5.349 Å), and is 7.6 Å thick, with its lowest 60% of atoms held and Co and Si outermost. In rev-vdW-DF2 its surface energy is 16% above that of the lowest face that was tried, (111), at chemical potentials midway between those of the film's equilibria with its two neighbouring solids. In rev-vdW-DF2's tests of this slab with Cl, CO and an adatom, a finer k-mesh than the energies' moved an energy of adsorption by up to 0.03 eV (1.8%), a wider cell (where the site was the same) by 0.02 eV (1.3%), and more held layers by 0.03 eV (1.8%), where the percentages are of those energies' mean size.", "method": "Plane-wave PAW DFT in our DFT code. rev-vdW-DF2 made the structures and vibrations, from starts that learned potentials proposed, and r²SCAN+rVV10, optB88-vdW and RPBE are single points on those structures. optB88-vdW is close kin to rev-vdW-DF2, so their agreement shows little, and RPBE has no dispersion, so it binds large fragments too weakly. A star marks what is adsorbed. Each fragment is alone in its cell on a clean face, where a film that grows is crowded and rough. Energies are electronic, with no zero-point energy unless they say so. The slab is Co40Si80, with its lowest 72 atoms held, in a cell of 1.62 nm² by 27.5 Å, with a dipole correction. Its k-mesh is 2×2 shifted for structures and 2×2 shifted for energies, which are extrapolated from a Gaussian smearing of 0.2 eV. Each energy had a search for lower electronic states. rev-vdW-DF2's also tested for a magnet, and the other methods have spin only where it found one. Wavenumbers are with the slab held still, so by the reduced mass the stretch of a bond to one of its atoms is too low, by up to about half where that atom is much the lighter. Reactants and products are each at their lowest found, and apart, from runs that aren't among those timed here. Atoms count as bonded within 1.22 times the sum of their covalent radii plus 0.1 Å, and hollows of different stacking aren't told apart.", "search": "The learned potential PET-MAD began 18 scans and 40 guesses with the bonds half made, and refined the lowest, which it also tried at 24 other places. Another learned potential climbed from 32 copies of the lowest tops. DFT tried 3 of the lowest paths, and a lower one may exist. Moves between sites and conformers are taken to be faster than the step. One calculator jumped between all these structures, which is the likely cause of any warning on its trajectory's energy.", "known_errors": ["Against 15 barriers of small molecules on Ru, Rh, Ir and NiAl, derived from measurements (three are those of functionals that match molecular beams, one of them RPBE), the mean absolute error was 0.41 eV (46% of the mean size) in rev-vdW-DF2, 0.50 (55%) in r²SCAN+rVV10, 0.35 (39%) in optB88-vdW and 0.16 (18%) in RPBE. On average rev-vdW-DF2 put the 7 from the gas 0.56 eV (77%) too low, the 5 splittings on the surface 0.29 eV (31%) too low and the 3 recombinations 0.28 eV (22%) too high. In rev-vdW-DF2, 29 differences between them of over 0.2 eV (0.87 on average) were 58% off, and 86% had the right sign. So rev-vdW-DF2 missed our pass mark (0.2 eV and 25%, with differences under 50% off and 85% right in sign). RPBE met it. Trends between faces are barely tested. No measured case had a halogen, a precursor or a large ligand, or was on Mo or a silicide.", "A random 162 steps were searched again on PET-MAD alone, about three times as hard and from another seed. In rev-vdW-DF2 its top was over 0.1 eV lower (about 14% of a typical barrier) in 24, and that much higher in 11. Only 10 of the lower ones were converged saddles that lead to the products, and those were at most 0.5 eV lower.", "As a test of the program alone, VASP made r²SCAN+rVV10 single points on the same structures for 1099 steps of smaller fragments without spin. Its barriers differed from our DFT code's by a mean 0.004 eV (0.6% of their mean size), and by at most 0.03."], "outcome": "In DFT a rough band between a minimum of the reactants and one of the products showed no saddle above both, so the top is the highest minimum on it.", "top_above_the_reactants_eV": {"rev-vdW-DF2": 0.45, "r²SCAN+rVV10": 0.58, "optB88-vdW": 0.54, "RPBE": 0.21, "range": "0.37 eV, 83% of their mean size (0.13 eV without RPBE)"}, "reaction_energy_eV": {"rev-vdW-DF2": -0.55, "r²SCAN+rVV10": -0.6, "optB88-vdW": -0.42, "RPBE": -0.96, "range": "0.54 eV, 85% of their mean size (0.18 eV without RPBE)", "signs": "agree"}, "rates": {"about": "By transition-state theory, at kT/h over the highest in free energy of the top and the two sides, with no tunnelling, diffusion or count of equivalent paths. Where two fragments meet, a constant is per site, and is to be multiplied by both coverages. The adsorbate's atoms vibrate harmonically on a rigid slab, with imaginary modes and those under 50 cm⁻¹ raised to that, which understates the entropy of what is loosely bound.", "°C": [200, 300, 400], "forward": {"rev-vdW-DF2_zero_point_change_to_the_top_eV": 0.04, "rev-vdW-DF2_prefactor_over_the_top_at_300_°C_per_s": "6.5e+13", "log10_rate_constant_per_s": {"rev-vdW-DF2": [8.5, 9.5, 10.2], "r²SCAN+rVV10": [7.2, 8.4, 9.3], "optB88-vdW": [7.5, 8.7, 9.5], "RPBE": [11.0, 11.6, 12.0], "range": [3.8, 3.2, 2.7], "range_without_RPBE": [1.3, 1.1, 0.9]}}, "backward": {"rev-vdW-DF2_zero_point_change_to_the_top_eV": 0.0, "rev-vdW-DF2_prefactor_over_the_top_at_300_°C_per_s": "1.3e+13", "log10_rate_constant_per_s": {"rev-vdW-DF2": [2.3, 4.2, 5.6], "r²SCAN+rVV10": [0.5, 2.7, 4.3], "optB88-vdW": [2.7, 4.6, 5.9], "RPBE": [0.5, 2.7, 4.4], "range": [2.2, 1.9, 1.6], "range_without_RPBE": [2.2, 1.9, 1.6]}}}, "in_rev-vdW-DF2": {"apart": {"SiClN(C(CH3)(NCH(CH3)2))(CH(CH3)2)*": "C to 1 Si; N to 1 Si; Si to 1 Co and 2 Si", "SiN(C(CH3)(NCH(CH3)2))(CH(CH3)2)*": "N to 1 Co; Si to 2 Co and 4 Si", "Cl*": "Cl to 1 Co and 1 Si"}, "along_the_path": {"before": {"eV_against_the_top_on_the_structures_mesh": 0.0, "parting_Si18–Cl19_Å": 2.54, "bonded": "N to 1 Co; Si to 1 Co and 3 Si; Cl to 1 Co"}, "top": {"eV_against_the_top_on_the_structures_mesh": 0.0, "parting_Si18–Cl19_Å": 2.54, "bonded": "N to 1 Co; Si to 1 Co and 3 Si; Cl to 1 Co"}, "after": {"eV_against_the_top_on_the_structures_mesh": -1.13, "parting_Si18–Cl19_Å": 5.0, "bonded": "N to 1 Co; Si to 2 Co and 4 Si; Cl to 1 Si"}}, "at_the_top": {"bonds_to_the_slab_Å": {"N6–Co(s)": [2.02], "Si18–Si(s)": [2.49, 2.6, 2.65], "Si18–Co(s)": [2.5], "Cl19–Co(s)": [2.37]}, "own_bonds_Å": {"C1–C5": 1.51, "C5–N6": 1.32, "N6–C7": 1.5, "C7–C9": 1.54, "C7–C13": 1.53, "C5–N17": 1.38, "N17–Si18": 1.8, "Si18–Cl19": 2.54, "N17–C20": 1.5, "C20–C22": 1.54, "C20–C26": 1.53}, "bader_charge_e": -0.29, "bader_charges_e": {"C1": 0.02, "C5": 0.99, "N6": -1.09, "C7": 0.31, "C9": 0.01, "C13": 0.01, "N17": -1.39, "Si18": 0.96, "Cl19": -0.59, "C20": 0.33, "C22": 0.02, "C26": 0.01}, "work_function_eV": {"clean": 5.1, "with_it": 4.07}, "d_band_centre_of_the_bonded_atoms_when_clean_eV": -1.15, "largest_move_of_a_slab_atom_Å": 0.35, "wavenumbers_cm-1": "41 51 60 66 76 94 132 135 139 148 158 169 177 199 214 219 239 249 260 275 291 298 342 377 408 417 456 460 502 552 589 693 770 858 862 900 903 912 930 933 995 1008 1021 1099 1104 1109 1132 1148 1160 1300 1302 1309 1332 1343 1349 1355 1368 1371 1376 1416 1425 1425 1434 1438 1441 1442 1450 1459 1471 1517 2906 2931 2938 2939 2951 2963 2976 2993 2998 3003 3009 3015 3019 3029 3044 3062 3120", "structure_Å": "C1 0.00 0.00 4.70; H2 -0.79 0.30 5.39; H3 0.90 0.59 4.94; H4 0.24 -1.04 4.90; C5 -0.42 0.20 3.26; N6 0.03 -0.55 2.28; C7 0.95 -1.71 2.57; H8 1.27 -2.02 1.57; C9 2.26 -1.35 3.29; H10 2.19 -1.37 4.38; H11 2.64 -0.37 2.97; H12 3.02 -2.10 3.00; C13 0.23 -2.92 3.17; H14 0.90 -3.80 3.10; H15 -0.69 -3.15 2.61; H16 -0.04 -2.80 4.23; N17 -1.29 1.24 3.01; Si18 -2.10 1.28 1.40; Cl19 -4.33 2.05 2.34; C20 -1.38 2.33 4.03; H21 -0.42 2.29 4.57; C22 -2.51 2.16 5.05; H23 -2.65 1.11 5.34; H24 -3.46 2.52 4.65; H25 -2.27 2.74 5.96; C26 -1.41 3.72 3.39; H27 -1.32 4.48 4.19; H28 -2.35 3.92 2.87; H29 -0.57 3.87 2.69; Co(s) -0.40 -0.23 0.33; Si(s) -2.48 3.42 -0.03; Si(s) -2.72 -0.97 0.15; Si(s) -0.28 2.06 -0.11; Co(s) -4.76 2.71 0.10"}}, "notes": ["Whatever has over nine atoms other than H is in a wider cell than the rest. Each energy is taken against its own cell's clean slab.", "Another path has a saddle in rev-vdW-DF2, at +0.38 eV from this top."], "run_times": ["a search for a fragment's poses with the learned potential PET-MAD (149 atoms): 3,210 s on 16 vCPUs (Intel Xeon).", "a search for a step's saddles with the learned potential PET-MAD (149 atoms): 4,377 s on 16 vCPUs (Intel Xeon).", "rev-vdW-DF2 search for a saddle and its ends in our DFT code, with the learned potential PET-MAD choosing the steps (149 atoms): 4,696 s on 16 vCPUs (AMD EPYC).", "rev-vdW-DF2 relaxation of a slab in our DFT code (120 atoms): 55 s on 16 vCPUs (AMD EPYC).", "rev-vdW-DF2 single point on a slab in our DFT code, with a search for lower electronic states, 3 runs (120 to 149 atoms): 70 to 593 s each on 16 vCPUs (AMD EPYC, Intel Xeon).", "r²SCAN+rVV10 single point on a slab in our DFT code, with a search for lower electronic states, 2 runs (120 to 149 atoms): 224 to 239 s each on 16 vCPUs (AMD EPYC).", "optB88-vdW single point on a slab in our DFT code, with a search for lower electronic states, 2 runs (120 to 149 atoms): 33 to 99 s each on 16 vCPUs (AMD EPYC, Intel Xeon).", "RPBE single point on a slab in our DFT code, with a search for lower electronic states, 2 runs (120 to 149 atoms): 49 to 58 s each on 16 vCPUs (AMD EPYC).", "searches for saddles and their ends with a learned potential, and not DFT (149 atoms): 36 s on one shared H100.", "rev-vdW-DF2 force constants of an adsorbate by finite differences in our DFT code, 5 runs (149 atoms): 844 to 4,651 s each on 16 vCPUs (AMD EPYC, Intel Xeon)."]}